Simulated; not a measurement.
{"formula": "Sb5O7I", "space_group": "P2_1/c", "property": "relaxed structure and ground state", "method": {"name": "LDA", "program": "dft", "in_general": "The crystal is relaxed with density functional theory in a plane-wave PAW code, using LDA, the local density approximation, with spin. DFT starts from a learned potential's guess (PET-MAD or PET-OMat) where that lies near the starting structure, and from the starting structure too where the guess goes far. A few collinear magnetic orders are tried wherever a moment survives, and the relaxation keeps the starting symmetry unless such an order lowers it. All this is at 0 K, for perfectly ordered crystals, without zero-point energy, spin–orbit coupling, a Hubbard U or long-range dispersion forces.", "caveats": ["Spin–orbit coupling, which is left out, may narrow this gap. In our tests on 207 iodides, pooled over methods from PBE and r²SCAN to hybrids and G₀W₀, it took 0.2 eV off the gap in the median, and up to 0.5.", "Its PAW files were made for PBE, and in tests two programs' LDA formation energies typically differed by 0.01 eV per atom, and by 0.02 in oxides."]}, "values": {"volume_Å3_per_atom": 17.55, "density_g_per_cm3": 6.17, "formation_energy_eV_per_atom": -1.417, "band_gap_eV": 2.32, "least_direct_gap_eV": 2.35, "magnetic_order": "none"}, "structure": {"cell": {"a": 6.601, "b": 12.308, "c": 13.157, "beta": 121.38}, "sites": [["Sb", "4e", 0.045, 0.2366, 0.1097], ["Sb", "4e", 0.3398, 0.2385, 0.4415], ["Sb", "4e", 0.3226, 0.5455, 0.0768], ["Sb", "4e", 0.3121, 0.5344, 0.5551], ["Sb", "4e", 0.3253, 0.7499, 0.2428], ["O", "4e", -0.0122, 0.6006, 0.479], ["O", "4e", 0.0921, 0.6726, 0.0366], ["O", "4e", 0.3504, 0.2456, 0.5985], ["O", "4e", 0.3635, 0.675, 0.4854], ["O", "4e", 0.4215, 0.611, 0.7062], ["O", "4e", 0.4653, 0.6089, -0.0109], ["O", "4e", 0.4721, 0.1519, 0.2916], ["I", "4e", 0.0469, -0.0004, 0.7381]], "relaxed_in": "LDA", "starting_structure": "a measured one from the Crystallography Open Database", "before_relaxation": {"space_group": "P2_1/c", "cell": {"a": 6.772, "b": 12.726, "c": 13.392, "beta": 120.1}, "sites": [["Sb", "4e", 0.0404, 0.2379, 0.0939], ["Sb", "4e", 0.3243, 0.2419, 0.4316], ["Sb", "4e", 0.3278, 0.5523, 0.0819], ["Sb", "4e", 0.3326, 0.5504, 0.5758], ["Sb", "4e", 0.3494, 0.7447, 0.2619], ["O", "4e", 0.0258, 0.6164, 0.5074], ["O", "4e", 0.0916, 0.6661, 0.0389], ["O", "4e", 0.3351, 0.2486, 0.5853], ["O", "4e", 0.4076, 0.6659, 0.4989], ["O", "4e", 0.4617, 0.6346, 0.7175], ["O", "4e", 0.4736, 0.62, 0.0048], ["O", "4e", 0.4847, 0.141, 0.2787], ["I", "4e", 0.0305, 0.0048, 0.746]]}}, "measured": ["Measured at an unlisted temperature: a = 6.772 Å, b = 12.726 Å, c = 13.392 Å and β = 120.10° (Krämer, Acta Crystallographica B 31, 234, 1975; COD 2106366). The relaxed volume is 8.6% smaller. In the measured cell, the relaxed fractional coordinates put the farthest atom 0.39 Å from its measured place."], "notes_on_the_results": {"notes": ["Relaxed Sb₅O₇I: space group P2_1/c, 52 atoms in the primitive cell, 17.55 Å³ per atom, 6.17 g/cm³", "Neighbours: Sb1 has 5 O (3 at 1.99 to 2.11, 1 at 2.43 and 1 at 2.78 Å), 6 Sb at 3.34 to 3.83 Å and 2 I at 3.66 and 3.75 Å [2 more O at 3.48 to 3.59 Å]. Sb2 has 4 O (3 at 1.95 to 2.03 and 1 at 2.75 Å) [SbO₃ trigonal pyramid; 1 more O at 3.12 Å]. Sb3 has 4 O (3 at 1.99 to 2.05 and 1 at 2.76 Å), 3 Sb (1 at 3.33, 1 at 3.35 and 1 at 3.59 Å) and 2 I at 3.48 and 3.59 Å [4 more O at 3.11 to 3.70 Å]. Sb4 has 4 O (3 at 1.97 to 2.07 and 1 at 2.44 Å), 5 Sb at 3.34 to 3.69 Å and 2 I at 3.61 and 3.67 Å [3 more O at 3.55 to 3.59 Å]. Sb5 has 4 O (3 at 1.97 to 2.07 and 1 at 2.51 Å), 4 Sb at 3.33 to 3.60 Å and 1 I at 3.56 Å [4 more O at 3.20 to 3.64 Å]. O1 and O4 have 3 Sb (2 at 1.98 to 2.07 and 1 at 2.43 to 2.44 Å, the nearest two 113 to 126° apart). O2 has 3 Sb (1 at 1.99, 1 at 2.05 and 1 at 2.51 Å, the nearest two 125° apart). O3 has 3 Sb (1 at 2.03, 1 at 2.07 and 1 at 2.11 Å). O5 has 2 Sb at 1.97 Å (132° apart). O6 has 3 Sb (1 at 1.95, 1 at 1.99 and 1 at 2.76 Å, the nearest two 116° apart). O7 has 4 Sb (2 at 2.02 to 2.03 and 2 at 2.75 to 2.78 Å, the nearest two 111° apart). I has 5 O at 3.41 to 3.61 Å and 8 Sb at 3.48 to 3.80 Å.", "The strongest bonds, judged by their lengths, began as layers and now form a three-dimensional network. A bond that joins them, Sb–O, has shortened from 2.99 to 2.44 Å.", "Formation energy: −1.417 eV per atom, from rhombohedral Sb (space group R-3m), O₂ molecules and solid I₂ (space group Cmce).", "Magnetism: no moments survive from a start with parallel spins.", "Band gap (LDA): 2.32 eV, indirect, from a point near k = (0.07, 0, −0.57) to Γ. At their nearest, the two edges' k-points lie 0.29 Å⁻¹ apart. The least direct gap is 2.35 eV, at Γ. Spin–orbit coupling, which is left out, may narrow this gap. In our tests on 207 iodides, pooled over methods from PBE and r²SCAN to hybrids and G₀W₀, it took 0.2 eV off the gap in the median, and up to 0.5. Here k is in the reciprocal axes of the conventional cell."]}, "run_times": {"this_calculation": ["The learned potential PET-MAD, first guess at the structure, which DFT may not use (52 atoms): 21 s on 4 vCPUs (AMD EPYC).", "LDA single point (52 atoms, 12 k-points, spin-polarised): 26 s on 16 vCPUs (AMD EPYC).", "LDA relaxation, 2 runs (52 atoms): 47 s (12 k-points, 12 steps) and 86 s (54 k-points, 2 steps) on 16 vCPUs (AMD EPYC).", "LDA single point with band energies, 3 runs (52 atoms, 12 k-points): from 20 s (bands at 10 k-points) to 29 s (bands at 49 k-points) on 16 vCPUs (AMD EPYC), summing to 70 s.", "Together these used 62 vCPU-minutes."]}}